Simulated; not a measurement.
{"formula": "CoZn3", "space_group": "P6_3/mmc", "property": "orbital make-up of the electronic states", "method": {"name": "r²SCAN, with Löwdin's projections of the states", "program": "our DFT code", "known_error": "In our tests on 61 crystals, our DFT code and VASP agreed within 0.05 eV on a centre and 1 point on a share nine times in ten, but another choice of orbitals often changes a share by 10 to 60% of itself, and typically moves a centre by 0.1 eV, or by 0.3 for an early metal's d and 0.7 for a metal's p."}, "notes": ["Our DFT code projects the states on free atoms' orbitals, made orthogonal by Löwdin's method, and our own script averages over energy, so counts and shares are approximate.", "A shell's centre is the mean energy of the middle 80% of its filled states, over all its element's atoms, and its marks are the means around their 10% and 90% points. Its count includes its share of the bonds, so a formally empty shell has one too.", "In our tests against measurement (in arXiv:1505.05245 and arXiv:2007.11150), r²SCAN put the d states of Zn and Cd 1.6 to 3.2 eV too high.", "Energies are from the Fermi level, and states are counted down to −12 eV, or −17 for Zn 3d. A shell may have gaps between its marks, so its centre is a mean and needn't be a level. Weight in a distant band can pull a mark far out, and the centre too.", "Densities of states are of both spins, and are converged to about 5%, except beside narrow peaks and in dips. Those at the Fermi level are averaged over about 0.1 eV, so beside a steep edge they take in its tail.", "The remaining notes are on the crystal's structure and ground state.", "r²SCAN puts the magnetic metals Cr, Fe and Co too low in energy beside many of their compounds, so one that has been made can seem unstable, most of all where that element is among its competing phases.", "r²SCAN can give a metal moments that are too large, or that the real one lacks, and can choose the wrong order."], "caution": "Some of these results are doubtful; see the notes after them.", "structure": {"cell": {"a": 5.274, "c": 4.252}, "sites": [["Co", "2c", "1/3", "2/3", 0.25], ["Zn", "6h", 0.8299, 0.6598, 0.25]], "relaxed_in": "r²SCAN", "starting_structure": "a calculated one from the Alexandria database"}, "values": {"filled_shells": {"Co 3d": {"electrons_per_atom": 8.1, "centre_eV": -2.11, "lower_mark_eV": -3.8, "upper_mark_eV": -0.7}, "Zn 3d": {"electrons_per_atom": 10.0, "centre_eV": -7.81, "lower_mark_eV": -8.5, "upper_mark_eV": -7.2}}, "states_at_the_fermi_level_per_eV_per_atom": 0.4, "mean_states_per_eV_per_atom_in_ranges_from_the_fermi_level": {"−1.5 to 0 eV": 0.64, "−0.3 to 0 eV": 0.46, "0 to 0.3 eV": 0.45, "0 to 1.5 eV": 0.4}, "shares_at_the_fermi_level_percent": {"Co 3d": 54, "Zn 3d": 2, "the rest": 45}, "states_at_the_fermi_level_per_eV_per_atom_of_its_element": {"Co 3d": 0.85, "Zn 3d": 0.009}}, "ground_state": {"method": "r²SCAN", "program": "our DFT code", "energy_above_hull_meV_per_atom": 58, "magnetic_order": "antiferromagnetic"}, "notes_on_the_results": {"notes": ["Within 1.5 eV of the Fermi level the density of states, per eV and atom and averaged over about 0.1 eV, is highest (1.15) at −1.30 eV. It stays above half of that from −2.03 to −1.07 eV, which reaches beyond those 1.5 eV. Within 1.5 eV of the Fermi level it is lowest (0.27) at the upper end of that range.", "The rest of the states lies in shells that aren't named, such as most elements' outer s, or in no orbital, as between the atoms. At the Fermi level it is so large that the named shells are a poor description. Most metals' empty p shells aren't projected on, so their neighbours' counts and shares take in part of that weight.", "The remaining notes are on the crystal's structure and ground state.", "Another structure of this formula, one from the Materials Project in space group I4/mmm, lies 24 meV per atom below the crystal.", "In its magnetic order, a distortion shifts atoms by up to 0.09 Å, which is averaged out in the structure that is given."]}, "run_times": {"this_property": ["Our DFT code, r²SCAN single point with density of states (16 atoms, 256 k-points, 1,800-point k-mesh for the density of states, spin-polarised): 41 s on 16 vCPUs (AMD EPYC)."]}}